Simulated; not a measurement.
{"formula": "V5Mo2Cr2", "space_group": "P-1", "property": "relaxed structure and formation energy", "method": {"name": "r²SCAN", "program": "dft", "known_error": "On magnetic metals in our tests, it missed measured formation enthalpies by 0.08 eV per atom and volumes by 2% on average. Its competing phases and elements may have used any of our builds. Put on one zero, their energies agreed within 0.13 meV per atom in nine of ten, but about one magnetic run in fifty ended in another state."}, "notes": ["A learned potential took the relaxation's first steps, and DFT finished it. No distortion of lower symmetry was looked for, except any that an order of spins or orbitals brings, so the crystal may be unstable against one.", "The hull is built from a list of measured and predicted phases of these elements, in the same method. Most of those were relaxed by a learned potential and then loosely by DFT, which in a few left the potential's cell as it was.", "In our tests the cohesive energies of 22 transition metals missed by 0.4 eV per atom on average, and a compound carries its elements' errors in proportion.", "The states at the Fermi level are averaged over about 0.1 eV.", "A label such as V1 counts that element's sites, in the structure's order.", "The formation energy is relative to bcc V, bcc Mo and antiferromagnetic bcc Cr.", "Our list of phases has no other structure of this formula, so none was compared.", "r²SCAN puts the magnetic metals Cr, Fe and Co too low in energy beside many of their compounds, so one that has been made can seem unstable, most of all where that element is among its competing phases. In our tests, the formation energies of CoSb, Co₂P, Zr₂Co, HfCo₂, FeGe, FeSi and Cr₃Si lay about 0.1 to 0.2 eV per atom above measured ones, but those of Pt's alloys with Cr or Fe (CrPt₃, FePt, FePt₃ and Fe₃Pt) lay about as far below."], "caution": "Some of these results are doubtful; see the notes after them.", "structure": {"cell": {"a": 2.624, "b": 6.504, "c": 7.274, "alpha": 99.83, "beta": 89.71, "gamma": 96.98}, "sites": [["V", "1a", 0, 0, 0], ["V", "2i", 0.1026, 0.3311, 0.5514], ["V", "2i", 0.4458, 0.3285, 0.2267], ["Mo", "2i", 0.2215, 0.6726, 0.1159], ["Cr", "2i", 0.3367, 0.9955, 0.6592]], "relaxed_in": "r²SCAN", "before_relaxation": {"source": "a calculated one from the Alexandria database", "space_group": "P-1", "cell": {"a": 2.678, "b": 6.445, "c": 7.265, "alpha": 100.56, "beta": 90.08, "gamma": 97.76}, "sites": [["V", "1a", 0, 0, 0], ["V", "2i", 0.1038, 0.326, 0.5504], ["V", "2i", 0.4455, 0.3258, 0.2275], ["Mo", "2i", 0.2245, 0.6739, 0.1172], ["Cr", "2i", 0.3373, 0.9953, 0.6584]]}}, "values": {"formation_energy_eV_per_atom": 0.003, "energy_above_hull_meV_per_atom": 75, "cohesive_energy_eV_per_atom": 4.62, "band_gap_eV": 0.0, "states_at_fermi_level_per_eV_per_atom": 1.05, "unenhanced_sommerfeld_coefficient_mJ_per_K2_per_mol_of_atoms": 2.47, "density_g_per_cm3": 7.53, "volume_Å3_per_atom": 13.49, "magnetic_order": "antiferromagnetic", "kind_of_order_is_decided_in_this_method": true, "net_moment_μB_per_formula_unit": 0.0, "dimensions_of_bonding": 3, "is_polar": false, "nearest_neighbours_Å": {"Cr–Cr": 2.47, "V–Cr": 2.52, "V–V": 2.52, "V–Mo": 2.55}, "neighbours": {"V1": "4 Mo (2 at 2.55 and 2 at 2.99 Å), 6 V (4 at 2.62 and 2 at 2.99 Å) and 4 Cr (2 at 2.62 and 2 at 3.03 Å)", "V2": "8 V at 2.52 to 3.03 Å, 4 Cr (2 at 2.55 to 2.58 and 2 at 2.94 to 2.99 Å) and 2 Mo at 2.56 and 3.01 Å", "V3": "2 Cr at 2.52 and 2.98 Å, 8 V at 2.52 to 3.02 Å and 4 Mo (2 at 2.64 and 2 at 3.05 Å)", "Mo": "8 V (4 at 2.55 to 2.64 and 4 at 2.99 to 3.05 Å), 2 Cr at 2.62 and 3.00 Å and 4 Mo (2 at 2.62, 1 at 2.71 and 1 at 3.08 Å)", "Cr": "4 Cr (1 at 2.47, 2 at 2.62 and 1 at 2.93 Å), 8 V (4 at 2.52 to 2.62 and 4 at 2.94 to 3.03 Å) and 2 Mo at 2.62 and 3.00 Å"}, "lowest_mixture_of_other_formulas": [{"formula": "V3Mo2", "space_group": "R-3m", "share_of_atoms": 0.511, "formation_energy_eV_per_atom": -0.121, "structure_is_by_analogy": true}, {"formula": "V14Mo", "space_group": "P-1", "share_of_atoms": 0.267, "formation_energy_eV_per_atom": -0.04, "structure_is_from": "our own calculations"}, {"formula": "Cr", "share_of_atoms": 0.222}], "energy_above_that_mixture_meV_per_atom": 75}, "notes_on_the_results": {"notes": ["Only some starts reach its moments, and DFT often gives such a metal moments that the real one lacks, so this one's may not be real."]}, "run_times": {"relaxation_and_ground_state": ["The learned potential PET-OMat, first guess at the structure, which DFT may not use (9 atoms): 11 s on 4 vCPUs (AMD EPYC).", "r²SCAN single point, 2 runs (9 atoms, 84 k-points, spin-polarised): 22 to 27 s each on 4 vCPUs (AMD EPYC).", "r²SCAN single point, 44 runs: from 9 s (9 atoms, 432 k-points, light settings) to 64 s (18 atoms, 224 k-points, spin-polarised, light settings) on 16 vCPUs, summing to 20 min.", "r²SCAN relaxation, 8 runs: from 20 s (9 atoms, 330 k-points, 7 steps) to 1.7 min (18 atoms, 420 k-points, spin-polarised, 5 steps) on 16 vCPUs (AMD EPYC), summing to 6.7 min.", "r²SCAN single point (9 atoms, 336 k-points, spin-polarised, light settings): 2.2 min on 16 vCPUs (AMD EPYC).", "r²SCAN single point with band energies, 2 runs (18 atoms, 420 k-points, spin-polarised): 90 s (bands at 268 k-points) and 99 s (bands at 267 k-points) on 16 vCPUs (AMD EPYC).", "Together these used 8.6 vCPU-hours."]}}